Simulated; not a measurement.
{"formula": "MgSnO3", "space_group": "R3c", "property": "infrared spectrum", "method": {"name": "r²SCAN, from the harmonic vibrations at Γ and the Born charges", "program": "dft", "known_error": "In our tests of r²SCAN on 200 measured infrared and Raman lines of 41 crystals, half of the frequencies were within 1.6% and nine in ten within 7%, soft ones worst, but no intensity was compared with a measurement."}, "notes": ["By symmetry, the optical modes are 4A1 + 9E, seen in both Raman and infrared spectra; and 5A2, seen in neither.", "The lines are at their harmonic, transverse frequencies. Stability away from Γ wasn't calculated. Only some are described one by one, mostly the strongest. Intensities are areas, averaged over directions and for a mole of the formula as it's written. A relative one has the largest as 100, and is null where symmetry forbids the line. Brackets give the direction of the field that is absorbed. Only the main shares of the kinetic energy are given. A line with no motion named may still stretch bonds.", "The values leave out spin–orbit coupling.", "The remaining notes are on the crystal's structure and ground state.", "The gap in r²SCAN is typically 20 to 30% too narrow, by our tests."], "caution": "Some of these results are doubtful; see the notes after them.", "values": {"infrared_active_lines": 13, "strongest_line_cm-1": 433, "its_intensity_km_per_mol": 688, "total_intensity_km_per_mol": 3421, "highest_polar_longitudinal_frequency_cm-1": 728, "lines": [{"frequency_cm-1": 195, "symmetry": "A2", "relative_intensity": null, "raman_active": false, "kinetic_energy": "Sn 71%, Mg 26%"}, {"frequency_cm-1": 263, "symmetry": "A1 (∥ c)", "relative_intensity": 34, "raman_active": true, "kinetic_energy": "O 44%, Sn 34%, Mg 22%"}, {"frequency_cm-1": 283, "symmetry": "E (⊥ c)", "relative_intensity": 34, "raman_active": true, "kinetic_energy": "O 75%, Mg 17%", "motion": "stretches Mg–O"}, {"frequency_cm-1": 308, "symmetry": "A1 (∥ c)", "relative_intensity": 62, "raman_active": true, "kinetic_energy": "Mg 58%, O 42%", "motion": "stretches Mg–O"}, {"frequency_cm-1": 373, "symmetry": "E (⊥ c)", "relative_intensity": 37, "raman_active": true, "kinetic_energy": "Mg 53%, O 38%"}, {"frequency_cm-1": 433, "symmetry": "E (⊥ c)", "relative_intensity": 100, "raman_active": true, "kinetic_energy": "O 65%, Mg 34%", "motion": "stretches Mg–O"}, {"frequency_cm-1": 479, "symmetry": "E (⊥ c)", "relative_intensity": 89, "raman_active": true, "kinetic_energy": "O 90%", "motion": "stretches Mg–O and Sn–O"}, {"frequency_cm-1": 590, "symmetry": "A1 (∥ c)", "relative_intensity": 52, "raman_active": true, "kinetic_energy": "O 96%", "motion": "stretches Sn–O"}, {"frequency_cm-1": 649, "symmetry": "E (⊥ c)", "relative_intensity": 34, "raman_active": true, "kinetic_energy": "O 97%", "motion": "stretches Sn–O"}, {"frequency_cm-1": 699, "symmetry": "A2", "relative_intensity": null, "raman_active": false, "kinetic_energy": "O 100%", "motion": "stretches Sn–O"}], "all_absorbing_lines_cm-1": [222, 263, 283, 304, 308, 311, 373, 433, 459, 479, 535, 590, 649], "their_relative_intensities": [4, 34, 34, 2, 62, 0, 37, 100, 20, 89, 30, 52, 34]}, "structure": {"cell": {"a": 5.239, "c": 14.04}, "sites": [["Mg", "6a", 0, 0, 0], ["Sn", "6a", 0, 0, 0.209], ["O", "18b", 0.0355, 0.3634, 0.2741]], "relaxed_in": "r²SCAN", "starting_structure": "a calculated one from the Alexandria database"}, "ground_state": {"method": "r²SCAN", "program": "dft", "energy_above_hull_meV_per_atom": 6, "magnetic_order": "none"}, "notes_on_the_results": {"notes": ["The second strongest line, at 479 cm⁻¹, is 89% as strong as the strongest, so a small error could make them change places.", "The Born charges, as means over directions and each element's atoms, are 2.05 for Mg, 4.16 for Sn and −2.07 for O."]}, "run_times": {"this_property": ["r²SCAN DFPT Γ-point phonons, permittivity and Born charges with their ground state (10 atoms, 108 k-points, 144-point k-mesh for the field's response in a reduced basis): 67 s on 16 vCPUs (AMD EPYC)."]}}